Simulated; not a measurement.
{"formula": "Ba2SrO3", "space_group": "P-3m1", "property": "quasiparticle band gap", "method": {"name": "G₀W₀ from r²SCAN, without phonons or spin–orbit coupling, but for the values that name the coupling", "program": "dft", "known_error": "In our tests on 25 oxides such as SnO₂, CaO and LaAlO₃, G₀W₀ from r²SCAN missed 12 measured band gaps by 0.4 eV on average, either way, and lay 0.3 above 13 edges of absorption."}, "notes": ["For the gap with spin–orbit coupling, each band edge is moved as the coupling moves it in r²SCAN.", "Excitons absorb light below this gap: by some tens of meV in a covalent semiconductor, by up to several tenths of an eV in an oxide, and by 1 to 4 eV where molecular ions or separate groups, such as NO₂⁻ or VO₄³⁻, hold them.", "The DFT code gives the quasiparticle levels, and our own scripts extrapolate them in plane waves and k-points and interpolate them onto a denser mesh of k-points.", "Coordinates of k are in the reciprocal axes of the conventional cell."], "structure": {"cell": {"a": 3.822, "c": 9.419}, "sites": [["Ba", "2d", "1/3", "2/3", 0.3265], ["Sr", "1a", 0, 0, 0], ["O", "1b", 0, 0, 0.5], ["O", "2d", "1/3", "2/3", 0.8467]], "relaxed_in": "r²SCAN", "starting_structure": "a calculated one from the Open Quantum Materials Database"}, "values": {"band_gap_eV": 4.33, "gap_type": "direct, or nearly so", "valence_top_at": "M", "conduction_bottom_at": "M", "least_direct_gap_eV": 4.33, "numerical_error_eV": 0.08, "quasiparticle_weight_at_valence_top": 0.76, "quasiparticle_weight_at_conduction_bottom": 0.84, "gap_between_the_same_states_in_r²SCAN_eV": 2.77, "gap_between_the_same_states_with_bare_exchange_eV": 11.6, "band_gap_with_spin_orbit_eV": 4.29, "least_direct_gap_with_spin_orbit_eV": 4.29}, "ground_state": {"method": "r²SCAN", "program": "dft", "energy_above_hull_meV_per_atom": 21, "band_gap_eV": 2.77, "magnetic_order": "none"}, "notes_on_the_results": {"notes": ["Other k-points, in another valley or along a flat band, lie so near an edge in energy that whether the gap is direct is too close to tell. Taken at face value, the valence band is 0.02 eV lower at a point near k = (0.45, 0, 0.4) than at M.", "On 72 k-points, with the screening and the empty bands cut off at 100 eV, G₀W₀'s gap is an unconverged 3.74 eV. Extrapolating the mesh, from 32 and 72 points, changes that by +0.01 eV. Extrapolating the basis, by runs with harder PAW files and cutoffs of up to 400 eV on a coarser mesh, and by a remainder that is fitted to higher cutoffs in small cells, changes it by +0.59 eV. The numerical error is about ±0.08 eV, mostly from the basis."]}, "run_times": {"this_property": ["G₀W₀@r²SCAN quasiparticle energies with their ground state, 5 runs (6 atoms): from 6 s (4 k-points, 295 bands, 100 eV screening cutoff) to 35 s (72 k-points, 295 bands, 100 eV screening cutoff) on 4 vCPUs, summing to 2.0 min.", "G₀W₀@r²SCAN quasiparticle energies with their ground state (6 atoms, 4 k-points, 2,189 bands, 400 eV screening cutoff): 39 s on 16 vCPUs (Intel Xeon).", "r²SCAN single point with band energies (6 atoms, 72 k-points, bands at 14 k-points): 11 s on 4 vCPUs (AMD EPYC).", "r²SCAN+SOC single point with band energies (6 atoms, 72 k-points, with a search for the band edges over many further k-points): 8 s on 16 vCPUs (Intel Xeon).", "Together these used 21 vCPU-minutes."]}}